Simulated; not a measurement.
{"formula": "K2Ag3Br8", "space_group": "C2/m", "property": "band gap", "method": {"name": "HSE06, without phonons or spin–orbit coupling", "program": "dft", "known_error": "In our tests HSE06 left no gap in two magnets that are measured to have one of about 1 eV or more."}, "notes": ["The calculation keeps the crystal's symmetry, so it could miss a gap that needs orbitals or charges to order, or atoms to pair.", "The remaining notes are on the crystal's structure and ground state.", "Without a U, r²SCAN+rVV10 can turn an insulating oxide or halide with moments into a metal.", "r²SCAN+rVV10 can give a metal moments that are too large, or that the real one lacks, and can choose the wrong order."], "caution": "The crystal's structure or ground state is in some doubt; see the notes after the results.", "structure": {"cell": {"a": 14.242, "b": 7.48, "c": 8.068, "beta": 104.97}, "sites": [["K", "4i", 0.2747, 0, 0.8159], ["Ag", "2a", 0, 0, 0], ["Ag", "4h", 0, 0.2454, 0.5], ["Br", "4i", 0.1209, 0, 0.4393], ["Br", "4i", 0.371, 0, 0.4945], ["Br", "8j", 0.0949, 0.2407, 0.8926]], "relaxed_in": "r²SCAN+rVV10", "starting_structure": "a calculated one from the Alexandria database"}, "values": {"band_gap_eV": 0.0, "sizes_of_the_largest_moments_within_atomic_spheres_μB": {"Ag": 0.25, "Br": 0.2}}, "ground_state": {"method": "r²SCAN+rVV10", "program": "dft", "energy_above_hull_meV_per_atom": 67, "band_gap_eV": 0.0, "magnetic_order": "antiferromagnetic", "kind_of_order_is_decided_in_this_method": false}, "notes_on_the_results": {"notes": ["The remaining notes are on the crystal's structure and ground state.", "The magnetic order is undecided, since the lowest states are too close to rank with confidence."]}, "run_times": {"this_property": ["HSE06 single point with band energies (26 atoms, 12 k-points, bands at 6 k-points, spin-polarised): 2.0 min on 32 vCPUs (AMD EPYC).", "PBEsol+U single point (26 atoms, 3 k-points, spin-polarised): 22 s on 4 vCPUs (Intel Xeon).", "HSE06 single point (26 atoms, 12 k-points, spin-polarised): 1.9 min on 32 vCPUs (Intel Xeon).", "Together these used 2.2 vCPU-hours."]}}